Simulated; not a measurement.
{"formula": "Rb2U3WO12", "space_group": "C2/m", "property": "magnetic ordering temperature, exchange couplings and magnons", "method": {"name": "r²SCAN+U (U = 1 eV on uranium and 3 eV on W) fit to collinear orders' energies, with a classical Monte Carlo", "program": "The DFT code and UppASD 6.0.2", "known_error": "Our tests had too few crystals with such spins to give its error."}, "notes": ["The couplings are from the energies of collinear orders, with the relaxed crystal held. 17 runs were made, in cells of up to 72 atoms. The k-meshes have 9 to 15 points.", "The Curie–Weiss temperature is much rougher than an ordering temperature, and can have the wrong sign where couplings compete.", "With the same couplings, quantum spins S would have mean-field and Curie–Weiss temperatures (S + 1)/S times as large as these classical ones.", "With a U the couplings and magnons may still be too strong. Classical spins order too low, which can hide that in the temperature.", "An element's sites are numbered as they come in the structure.", "The remaining notes are on the crystal's structure and ground state.", "The ground state's moments on uranium are the spins alone, without the orbital moments that spin–orbit coupling brings. The real moments on uranium, and their order, may be quite different, or they may vanish.", "In our tests on UO₂, CeO₂ and CeF₃, the gap in r²SCAN+U was about 1 to 3 eV too narrow (against the measured gaps in Chen and Kaltsoyannis, J. Phys. Chem. C 126, 11426, 2022; Lukens et al., Chemical Science, 2023; and Itoh et al., Journal of Luminescence, 2009).", "With spin–orbit coupling a gap in r²SCAN+U is usually too narrow, so it needn't be nearer the real one than the gap without.", "r²SCAN+U can choose the wrong magnetic order, or give one to a crystal that really has none.", "With a U, an order of the d orbitals can distort a crystal far more than it really does."], "caution": "The crystal's structure or ground state is in some doubt; see the notes after the results.", "values": {"neel_temperature_K": null}, "structure": {"cell": {"a": 13.2, "b": 7.8, "c": 7.732, "beta": 123.62}, "sites": [["Rb", "4i", 0.3862, 0, 0.1597], ["U", "2a", 0, 0, 0], ["U", "4f", 0.25, 0.25, 0.5], ["W", "2c", 0, 0, 0.5], ["O", "4i", 0.0543, 0, 0.7859], ["O", "4i", 0.3249, 0, 0.5638], ["O", "8j", 0.1165, 0.1757, 0.5608], ["O", "8j", 0.1256, 0.1869, 0.1711]], "relaxed_in": "r²SCAN+U (U = 1 eV on uranium and 3 eV on W)", "starting_structure": "a calculated one from the Alexandria database"}, "ground_state": {"method": "r²SCAN+U", "program": "dft", "energy_above_hull_meV_per_atom": 47, "magnetic_order": "antiferromagnetic"}, "notes_on_the_results": {"notes": ["Because of the f moments of U, none of the figures below is given as a value.", "They are fitted to E = −Σ J e·e over pairs of unit vectors, so a positive J favours parallel spins. There are 9 couplings, out to 7.9 Å, which take in those of longer bonds. Of the couplings, 1 is too small to tell from none, and taken as none. The fit misses the energies by 0.00 meV per spin, where those energies span 4.0 meV per spin. The spins are U2 1.0 μB, by the orders' net moments. Spin–orbit coupling is left out, and the functional describes the f moments of U badly, so what follows may be far from the truth.", "The chief couplings in meV, each with the first atom's number of such neighbours and how their spins lie: U2–U2 −1.81 (2 at 3.90 Å, opposed), −0.01 (2 at 6.60 Å, parallel), 0.00 (2 at 6.84 Å, opposed), −0.13 (2 at 7.67 Å, opposed), 0.00 (2 at 7.67 Å, opposed), 0.00 (2 at 7.73 Å, opposed), +0.02 (2 at 7.80 Å, parallel), +0.04 (2 at 7.88 Å, parallel).", "All of one atom's couplings add up to: U2 +3.98 meV. In such a sum each counts as positive where it favours this order. In the model, parallel spins lie 3.9 meV per spin above this order, with the structure held.", "In the model this order is stable against every small turn, so no spiral, canting or other order lies lower.", "In a classical Monte Carlo (UppASD) it orders at 5.5 K, against 15 K in mean field. The Curie–Weiss temperature is −15 K for these classical spins.", "Magnons, by UppASD's linear spin-wave theory without anisotropy: their band is 8.2 meV wide, and long waves travel at 4.7 km/s in the fastest direction and 1.0 in the slowest.", "The remaining notes are on the crystal's structure and ground state.", "The crystal's relaxation began in space group R-3m with 18 atoms in the primitive cell, and didn't keep that symmetry.", "The ground state's band edges weren't searched for again with spin–orbit coupling, so its gap with that may be too wide."]}, "run_times": {"this_property": ["r²SCAN+U single point, 17 runs (spin-polarised): from 31 s (36 atoms, 15 k-points) to 11 min (72 atoms, 12 k-points) on 16 vCPUs, summing to 48 min.", "UppASD, classical Heisenberg Monte Carlo temperature scan with the model's ground state and spin waves (4 spins and 32 couplings per cell, supercells of some thousands of spins): 25 s on 16 vCPUs (Intel Xeon).", "Together these used 13 vCPU-hours."]}}